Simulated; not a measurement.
{"series": "OH on the dangling bonds in a stack of Al₂O₃ on Si(001)", "what_changes": "the site", "about": "These values are gathered from the members' own records, and the series may have further members that aren't given here. A pair of members is compared in the methods that have both. The methods disagree on it if two put it in opposite orders, each by more than any stated margin, and it's otherwise too close to tell if one is within that margin. Signs are counted likewise. A percentage is null where the mean size is within the margin. Agreement between methods doesn't show that they're right.", "quantities": [{"quantity": "the binding energy against the free atoms or radicals, in eV, with the Fermi level at mid-gap in Si", "methods_and_checks": ["Plane-wave PAW DFT, with waves that fade out about a cutoff of 510 eV and end at 561, the one k-point (¼, ¼, ¼) and 0.01 eV of Gaussian smearing. The meta-GGA r²SCAN and the screened hybrid HSE06 each relaxed all the atoms, at a fixed lattice. The learned potential PET-MAD proposed the forms. Each defect is in its lowest held charge, and a group such as OH is whole unless a note says otherwise. A layer's band edges are calculated apart, in the same functional on a k-mesh, and lined up by the potential at its inner atoms. They are the bulk material's, and lack a thin layer's confinement, though a monolayer's are those of the lone sheet. A crystal's have r²SCAN's shift from spin–orbit coupling, which nothing else has, and a glass's lie in the tails of its bands. Against 10 measured activation energies of H₂'s reaction with dangling bonds and of the H's loss, with zero-point terms, HSE06 was 0.35 eV off on average (16% of their size). That missed our marks, but beat predicting no change between like cases. The others' mean misses were: HISS 0.36 eV (17%), r²SCAN 0.39 eV (18%). At the Si and Ge of a channel, its barriers counted from H₂ in the gas were on average 0.33 eV too low (21%), and its energies to free an H atom 0.48 eV too high (18%). Some of the measured barriers count from H₂ dissolved in the oxide, which could move that first error by 0.1 eV (6%) either way. Those are all in Si, SiGe, SiC or SiO₂, and no other material's, passivant's or step's energy was checked. r²SCAN's anharmonic X–H stretches were on average 2.6% from 12 measured ones, some of them on free surfaces. That failed our check, as it did no better between like cases than predicting no change. Against 10 measured levels of dangling bonds at Si and SiC under SiO₂, HSE06 was 0.58 eV off on average (28% of the gap). That failed our check, as it did no better between like cases than predicting no change. On Si its +1/0 levels were on average 0.31 eV too low (28%), and its 0/−1 levels 0.13 eV too high (12%). On SiC those of a C adatom over a second-layer C, which may not be the measured centre, were 2.01 eV too high (62%). Against 46 measured levels of main-group defects in bulk crystals, placed in the middle of such stacks' channels, HSE06 gave a value for 43, and was 0.13 eV off on average (7% of the gap). That missed our marks, but beat predicting no change between like cases. Against 24 measured levels of transition metals placed likewise, HSE06 was 0.18 eV off on average (13% of the gap). That passed our check. Against 9 measured levels in insulators, which are less surely assigned, HSE06 gave a value for 7, and was 0.54 eV off on average (8% of the insulator's calculated gap), mostly too low. That missed our marks, but beat predicting no change between like cases. Against 36 measured valence offsets at insulators, HSE06 was 0.73 eV off on average (36% of their size), mostly too low. That missed our marks, but beat predicting no change between like cases. HSE06's isotropic hyperfine couplings were a median of 22% from 9 measured ones. That missed our marks, but beat predicting no change between like cases. For Al₂O₃ on Si(001), the HSE06 barrier for holes from Si into amorphous Al₂O₃, as a mean over its interfaces, is 0.44 eV (14%) under the median of 4 laboratories' measurements, which span 0.8 eV. For Al₂O₃ on Si(001), the HSE06 barrier for electrons from the valence edge of Si into amorphous Al₂O₃, as a mean over its interfaces, is 0.74 eV (22%) under the median of 2 laboratories' measurements. On Al₂O₃ on Si(001): The disorder of so small a cell leaves a built-in field of about 0.7 V/nm in the film, in HSE06, which shifts its levels with depth."], "members": [{"member": "a dangling bond on Si, backed by three Si, at H108, 0.9 Å into the Si from interface 1, the upper (001) face of Si under Al₂O₃", "note": "The stack was built round an H atom at this site, so a larger passivant may have less room than one that was there as the insulator grew. In HSE06 the passivant isn't only a cap, as it also bonds to other atoms: in charge 0, Al127. Such a charge's energies aren't those of one bond.", "HSE06": 4.52, "HISS": 4.64, "r²SCAN": 4.61}, {"member": "a dangling bond on Si, backed by three Si, at H126, 0.6 Å into the Si from interface 2, the lower (001) face of Si under Al₂O₃", "note": "The stack was built round an H atom at this site, so a larger passivant may have less room than one that was there as the insulator grew.", "HSE06": 4.82, "HISS": 4.89, "r²SCAN": 4.93}, {"member": "a dangling bond on Si, backed by two Si and one O, at H114, 0.6 Å into the Si from interface 1, the upper (001) face of Si under Al₂O₃", "note": "At mid-gap HSE06 has the charge +1 when bare, and 0 with the passivant. The stack was built round an H atom at this site, so a larger passivant may have less room than one that was there as the insulator grew.", "HSE06": 4.9, "HISS": 5.05, "r²SCAN": 5.0}, {"member": "a dangling bond on Si, backed by two Si and one O, at H120, 0.6 Å into the Si from interface 2, the lower (001) face of Si under Al₂O₃", "note": "At mid-gap HSE06 has the charge −1 when bare, and 0 with the passivant. The stack was built round an H atom at this site, so a larger passivant may have less room than one that was there as the insulator grew. In HSE06 the passivant isn't only a cap, as it also bonds to other atoms: in charge 0, Al145. Such a charge's energies aren't those of one bond. Bare: In charge 0 the atoms ended in different forms in HSE06 and r²SCAN, so part of their difference is one of structure.", "HSE06": 5.05, "HISS": 5.19, "r²SCAN": 5.12}], "agreement": {"margin": 0.05, "all methods": {"on_each_member's_sign": {"agree": 4, "disagree": 0}, "on_each_pair's_order": {"agree": 6, "disagree": 0}}, "HISS against HSE06": {"on_each_member's_sign": {"agree": 4, "disagree": 0}, "on_each_pair's_order": {"agree": 6, "disagree": 0}, "mean_difference": 0.12, "mean_absolute_difference_as_percent_of_the_mean_size": 2.5, "mean_absolute_difference_in_changes_between_members_as_percent_of_their_mean_size": 15.6}, "r²SCAN against HSE06": {"on_each_member's_sign": {"agree": 4, "disagree": 0}, "on_each_pair's_order": {"agree": 6, "disagree": 0}, "mean_difference": 0.0925, "mean_absolute_difference_as_percent_of_the_mean_size": 1.9, "mean_absolute_difference_in_changes_between_members_as_percent_of_their_mean_size": 7.8}}}, {"quantity": "the energy that passivation takes up, in eV, with atoms exchanged with their elements and the Fermi level at mid-gap in Si", "methods_and_checks": ["Plane-wave PAW DFT, with waves that fade out about a cutoff of 510 eV and end at 561, the one k-point (¼, ¼, ¼) and 0.01 eV of Gaussian smearing. The meta-GGA r²SCAN and the screened hybrid HSE06 each relaxed all the atoms, at a fixed lattice. The learned potential PET-MAD proposed the forms. Each defect is in its lowest held charge, and a group such as OH is whole unless a note says otherwise. A layer's band edges are calculated apart, in the same functional on a k-mesh, and lined up by the potential at its inner atoms. They are the bulk material's, and lack a thin layer's confinement, though a monolayer's are those of the lone sheet. A crystal's have r²SCAN's shift from spin–orbit coupling, which nothing else has, and a glass's lie in the tails of its bands. Against 10 measured activation energies of H₂'s reaction with dangling bonds and of the H's loss, with zero-point terms, HSE06 was 0.35 eV off on average (16% of their size). That missed our marks, but beat predicting no change between like cases. The others' mean misses were: HISS 0.36 eV (17%), r²SCAN 0.39 eV (18%). At the Si and Ge of a channel, its barriers counted from H₂ in the gas were on average 0.33 eV too low (21%), and its energies to free an H atom 0.48 eV too high (18%). Some of the measured barriers count from H₂ dissolved in the oxide, which could move that first error by 0.1 eV (6%) either way. Those are all in Si, SiGe, SiC or SiO₂, and no other material's, passivant's or step's energy was checked. r²SCAN's anharmonic X–H stretches were on average 2.6% from 12 measured ones, some of them on free surfaces. That failed our check, as it did no better between like cases than predicting no change. Against 10 measured levels of dangling bonds at Si and SiC under SiO₂, HSE06 was 0.58 eV off on average (28% of the gap). That failed our check, as it did no better between like cases than predicting no change. On Si its +1/0 levels were on average 0.31 eV too low (28%), and its 0/−1 levels 0.13 eV too high (12%). On SiC those of a C adatom over a second-layer C, which may not be the measured centre, were 2.01 eV too high (62%). Against 46 measured levels of main-group defects in bulk crystals, placed in the middle of such stacks' channels, HSE06 gave a value for 43, and was 0.13 eV off on average (7% of the gap). That missed our marks, but beat predicting no change between like cases. Against 24 measured levels of transition metals placed likewise, HSE06 was 0.18 eV off on average (13% of the gap). That passed our check. Against 9 measured levels in insulators, which are less surely assigned, HSE06 gave a value for 7, and was 0.54 eV off on average (8% of the insulator's calculated gap), mostly too low. That missed our marks, but beat predicting no change between like cases. Against 36 measured valence offsets at insulators, HSE06 was 0.73 eV off on average (36% of their size), mostly too low. That missed our marks, but beat predicting no change between like cases. HSE06's isotropic hyperfine couplings were a median of 22% from 9 measured ones. That missed our marks, but beat predicting no change between like cases. For Al₂O₃ on Si(001), the HSE06 barrier for holes from Si into amorphous Al₂O₃, as a mean over its interfaces, is 0.44 eV (14%) under the median of 4 laboratories' measurements, which span 0.8 eV. For Al₂O₃ on Si(001), the HSE06 barrier for electrons from the valence edge of Si into amorphous Al₂O₃, as a mean over its interfaces, is 0.74 eV (22%) under the median of 2 laboratories' measurements. On Al₂O₃ on Si(001): The disorder of so small a cell leaves a built-in field of about 0.7 V/nm in the film, in HSE06, which shifts its levels with depth."], "members": [{"member": "a dangling bond on Si, backed by three Si, at H108, 0.9 Å into the Si from interface 1, the upper (001) face of Si under Al₂O₃", "note": "The stack was built round an H atom at this site, so a larger passivant may have less room than one that was there as the insulator grew. In HSE06 the passivant isn't only a cap, as it also bonds to other atoms: in charge 0, Al127. Such a charge's energies aren't those of one bond.", "HSE06": -4.13, "HISS": -4.41, "r²SCAN": -4.16}, {"member": "a dangling bond on Si, backed by three Si, at H126, 0.6 Å into the Si from interface 2, the lower (001) face of Si under Al₂O₃", "note": "The stack was built round an H atom at this site, so a larger passivant may have less room than one that was there as the insulator grew.", "HSE06": -4.43, "HISS": -4.66, "r²SCAN": -4.48}, {"member": "a dangling bond on Si, backed by two Si and one O, at H114, 0.6 Å into the Si from interface 1, the upper (001) face of Si under Al₂O₃", "note": "At mid-gap HSE06 has the charge +1 when bare, and 0 with the passivant. The stack was built round an H atom at this site, so a larger passivant may have less room than one that was there as the insulator grew.", "HSE06": -4.51, "HISS": -4.82, "r²SCAN": -4.55}, {"member": "a dangling bond on Si, backed by two Si and one O, at H120, 0.6 Å into the Si from interface 2, the lower (001) face of Si under Al₂O₃", "note": "At mid-gap HSE06 has the charge −1 when bare, and 0 with the passivant. The stack was built round an H atom at this site, so a larger passivant may have less room than one that was there as the insulator grew. In HSE06 the passivant isn't only a cap, as it also bonds to other atoms: in charge 0, Al145. Such a charge's energies aren't those of one bond. Bare: In charge 0 the atoms ended in different forms in HSE06 and r²SCAN, so part of their difference is one of structure.", "HSE06": -4.66, "HISS": -4.96, "r²SCAN": -4.67}], "agreement": {"margin": 0.05, "all methods": {"on_each_member's_sign": {"agree": 4, "disagree": 0}, "on_each_pair's_order": {"agree": 6, "disagree": 0}}, "HISS against HSE06": {"on_each_member's_sign": {"agree": 4, "disagree": 0}, "on_each_pair's_order": {"agree": 6, "disagree": 0}, "mean_difference": -0.28, "mean_absolute_difference_as_percent_of_the_mean_size": 6.3, "mean_absolute_difference_in_changes_between_members_as_percent_of_their_mean_size": 15.6}, "r²SCAN against HSE06": {"on_each_member's_sign": {"agree": 4, "disagree": 0}, "on_each_pair's_order": {"agree": 6, "disagree": 0}, "mean_difference": -0.0325, "mean_absolute_difference_as_percent_of_the_mean_size": 0.7, "mean_absolute_difference_in_changes_between_members_as_percent_of_their_mean_size": 7.8}}}]}